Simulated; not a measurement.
{"material": "amorphous Ag₂₃Sb₂₃Se₂₇Te₂₇", "nominal_atomic_percent": {"Ag": 23.0, "Sb": 23.0, "Se": 27.0, "Te": 27.0}, "how_its_cells_were_made": "The learned potential PET-MAD-S 1.6 cooled 6 melts of about 100 atoms (starting temperature 900 to 1200 K) at 7.4 to 9.3 K/ps, under 1 GPa and with its pressure corrected to DFT's, to 45% of their starting temperature, and then to 300 K in a few ps. VASP, in r²SCAN+rVV10 without spin, then relaxed each glass's atoms and volume at 0 K. The melts were cooled under a load, which was chosen to bring six trial glasses near their measured densities. So fast a quench leaves more disorder than a real glass has, and the composition may really crystallise or unmix.", "cells": 6, "density": {"method": "The volume that VASP's r²SCAN+rVV10 gave after the learned potential's quench.", "known_error": "It was about 4% under the measured density in 32 chalcogenide glasses and films.", "g_per_cm3": 6.28}, "thermal_conductivity": {"method": "Calculated by the harmonic theory of Allen and Feldman, in r²SCAN+rVV10 without spin, by our plane-wave PAW DFT code. That relaxed each cell's atoms again at its volume, to 0.003 eV/Å, and found its force constants by perturbation theory, at 420 eV and Γ. They were interpolated to 4×4×4 wavevectors. The long-ranged forces of the Born charges are left out in every cell, and the levels there are smeared by 0.05 eV. A mode's diffusivity sums its couplings to the others by the heat flux, and we gave that sum's delta function a Gaussian's standard deviation of 0.29 to 0.3 meV, which is four spacings of the lower half of the modes. The modes have Bose–Einstein statistics, and the structure is frozen at every temperature. Anharmonicity, the long free paths of sound waves, any electrons' heat and a film's interfaces are left out.", "known_error": "It usually reads low, and it failed its check on changes. For about 35 chalcogenide glasses and films at room temperature, it gave a median of about 0.75 of the measured value, and 0.6 to 1.15 for eight in ten. Most bulk selenides read about 0.7, as did Ge₂Sb₂Te₅, the best-measured film, while one laboratory's films and two Te-rich glasses mostly read high. It followed the changes among bulk Ge–Ga–Se glasses, but among like tellurides it did worse than assuming none. Other temperatures are unchecked, and many such glasses soften or crystallise below 600 K.", "numerical_tests": "In tests on about ten chalcogenide cells, another k-point moved the value at 300 K by up to 4%, and the recommended 500 eV by about 1% at most. Leaving out the Born charges' forces lowered it by 2 to 6%. VASP's force constants, with our own sum, gave 7% more in one cell. Twice the atoms moved GeSe₂'s by −1 ± 3%.", "at_300_k_w_per_m_k": 0.175, "its_standard_error_over_the_cells": 0.005, "by_cell_at_300_k_w_per_m_k": {"1": 0.193, "2": 0.16, "3": 0.179, "4": 0.164, "5": 0.178, "6": 0.177}, "thermal_diffusivity_at_300_k_mm2_per_s": 0.125, "by_temperature_w_per_m_k": {"100 K": 0.162, "150 K": 0.17, "200 K": 0.173, "250 K": 0.175, "300 K": 0.175, "400 K": 0.176, "500 K": 0.176, "600 K": 0.177}, "notes_on_the_results": {"cautions": ["Cell 3: Its response to a field was very uneven, or off by over 10% by the program's estimate, so it was run again without the field.", "Cell 4: Its response to a field was very uneven, or off by over 10% by the program's estimate, so it was run again without the field."]}}, "minimum_thermal_conductivity": {"method": "Cahill and Pohl's formula, for comparison, with the speeds of sound from Voigt's averages of VASP's r²SCAN+rVV10 elastic constants. For those a learned potential proposed how the ions follow a strain.", "known_error": "It reads high. For about 35 chalcogenides, the value at 300 K was a median 1.3 times the measured one, and 1.1 to 2.1 for eight in ten. Such cells' Young's moduli average about 14% under the measured ones, so the speeds are probably a little low.", "longitudinal_and_transverse_speeds_km_per_s": [2.52, 1.27], "at_300_k_w_per_m_k": 0.3, "at_high_temperature_w_per_m_k": 0.3}, "thermodynamics": {"method": "Our harmonic sums over the same r²SCAN+rVV10 modes of our DFT code, at constant volume.", "known_error": "They weren't checked against measurements. They leave out anharmonicity, expansion, the glass transition and the configurational entropy.", "heat_capacity_j_per_g_k": {"100 K": 0.189, "150 K": 0.209, "200 K": 0.218, "250 K": 0.222, "300 K": 0.224, "400 K": 0.227, "500 K": 0.228, "600 K": 0.228}, "vibrational_entropy_at_300_k_j_per_k_and_mole_of_atoms": 48.7, "zero_point_energy_mev_per_atom": 18.5}, "vibrations": {"method": "Our sums over the same harmonic r²SCAN+rVV10 modes and Allen–Feldman diffusivities of our DFT code, with the cells pooled. A participation ratio is 1 where all atoms share a mode's energy equally.", "known_error": "They weren't checked against measurements. In four cells of various glasses, VASP's wavenumbers agreed within about 5 cm⁻¹ (root mean square). So small a cell describes the lowest band poorly, and overstates a localised mode's participation ratio.", "columns": ["per cent of the modes", "their mean diffusivity in mm²/s", "per cent of the conductivity at 300 K", "their mean participation ratio at Γ"], "by_wavenumber_per_cm": {"0 to 20": [3.4, 0.381, 10.6, 0.29], "20 to 40": [12.8, 0.232, 24.4, 0.43], "40 to 60": [15.3, 0.186, 23.3, 0.49], "60 to 80": [12.9, 0.147, 15.5, 0.45], "80 to 100": [10.5, 0.113, 9.7, 0.39], "100 to 120": [9.4, 0.082, 6.2, 0.31], "120 to 140": [8.8, 0.061, 4.3, 0.24], "140 to 160": [9.0, 0.045, 3.2, 0.21], "160 to 180": [7.8, 0.028, 1.7, 0.14], "180 to 200": [5.2, 0.017, 0.7, 0.09], "200 to 220": [4.3, 0.012, 0.4, 0.07], "220 to 240": [0.7, 0.003, 0.0, 0.03], "240 to 260": [0.1, 0.0, 0.0, 0.02]}}, "run_times": ["r²SCAN+rVV10 relaxation, perturbation theory and Allen–Feldman sums in our DFT code, 6 runs (100 atoms): 3,326 to 3,922 s each on 16 vCPUs (AMD EPYC).", "r²SCAN+rVV10 relaxation, perturbation theory with a field and Allen–Feldman sums in our DFT code, 2 runs (100 atoms): 3,589 to 4,059 s each on 16 vCPUs (AMD EPYC)."]}